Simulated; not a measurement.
{"formula": "RbScI4", "space_group": "C2/c", "property": "Bader charges", "method": {"name": "r²SCAN+rVV10, with Bader's analysis of the density", "program": "our DFT code", "known_error": "In our tests on over 100 crystals, our DFT code's and VASP's mean charges of an element differed by 0.01 e in the median, and by about 0.3 e at most, in perchlorates, where our DFT code's match a calculation with all the electrons."}, "notes": ["A Bader charge is not an oxidation state: in a salt it's usually smaller, and in an alloy it also counts how the atoms share the space.", "Our own script averages the atoms' charges, and gives any maximum of the density on a bond between two like atoms of a non-metal or metalloid to those atoms.", "The values leave out spin–orbit coupling.", "The remaining notes are on the crystal's structure and ground state.", "The gap of a halide in r²SCAN+rVV10 is typically 25 to 35% too narrow, by our tests.", "With spin–orbit coupling a gap in r²SCAN+rVV10 is usually too narrow, so it needn't be nearer the real one than the gap without."], "values": {"mean_charges_e": {"Rb": 0.85, "Sc": 1.81, "I": -0.67}, "mean_basin_volumes_Å3": {"Rb": 29.5, "Sc": 11.4, "I": 51.2}}, "structure": {"cell": {"a": 11.195, "b": 15.861, "c": 7.398, "beta": 110.26}, "sites": [["Rb", "4e", 0, 0.2708, 0.25], ["Sc", "4e", 0, 0.9286, 0.25], ["I", "8f", 0.1525, 0.0627, 0.1604], ["I", "8f", 0.1736, 0.1934, 0.7171]], "relaxed_in": "r²SCAN+rVV10", "starting_structure": "a calculated one from the Alexandria database"}, "ground_state": {"method": "r²SCAN+rVV10", "program": "our DFT code", "energy_above_hull_meV_per_atom": 65, "magnetic_order": "none"}, "notes_on_the_results": {"notes": ["The basins leave out 20% of the cell, where the density is under 0.001 electrons per bohr³."]}, "run_times": {"this_property": ["Our DFT code, r²SCAN+rVV10 single point with Bader charges (12 atoms, 75 k-points): 24 s on 16 vCPUs (Intel Xeon)."]}}